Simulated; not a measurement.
{"formula": "C4H4BrN2NaO3", "space_group": "C2/c", "property": "point defect", "of": {"defect": "O vacancy", "site": ["O", "8f", 0.1489, 0.1151, 0.3709]}, "method": {"name": "HSE06 supercell at one k-point, with the atoms held where r²SCAN+rVV10 left them after a search in PBEsol, and corrected for its size", "program": "VASP 6.6.1, with our DFT code for the band gap and the permittivities, and pydefect 0.10.1 for the correction", "known_error": "Seven anion vacancies' levels were 0.5 eV from measured ones on average."}, "notes": ["Charges from +4 to −2 were calculated, in a supercell of 180 atoms whose images lie 12.8 Å apart. There, at one mean-value k-point, away from Γ, VASP relaxed 17 defect structures with PBEsol, and then, with r²SCAN+rVV10, the best at each charge that the defect held. A relaxation stops, often at its first step in the second functional, once it is predicted to gain under 4 meV more in the first or 8 meV in the second, and that gain is counted. One that runs out of steps may have up to 50 meV left. The size correction (after Kumagai and Oba) uses a static permittivity of 3.8 to 5.0 by axis. Of two sites it is on the one that is lowest at a charge of +2, by 0.05 eV in PBEsol. Its other charges were started only there, and on another site its levels may differ.", "The remaining notes are on the crystal's structure and ground state.", "The gap in r²SCAN+rVV10 is typically 20 to 30% too narrow, by our tests."], "caution": "Some of these results are doubtful; see the notes after them.", "values": {"host_band_gap_eV": 4.47, "stable_charges": [1, 0, -1], "transition_levels": [{"charges": "+1/0", "above_valence_band_eV": 0.22, "below_conduction_band_eV": 4.25}, {"charges": "0/-1", "above_valence_band_eV": 4.17, "below_conduction_band_eV": 0.3}]}, "structure": {"cell": {"a": 14.031, "b": 7.128, "c": 13.854, "beta": 103.03}, "sites": [["Na", "4e", 0, 0.1212, 0.25], ["Na", "4e", 0, 0.6339, 0.25], ["C", "8f", 0.1132, 0.1022, 0.6157], ["C", "8f", 0.1657, 0.083, 0.4599], ["C", "8f", 0.2135, 0.0473, 0.6699], ["C", "8f", 0.2246, 0.4556, 0.8915], ["O", "8f", 0.0454, 0.1258, 0.6565], ["O", "8f", 0.1535, 0.3596, 0.8571], ["O", "8f", 0.1489, 0.1151, 0.3709], ["N", "8f", 0.101, 0.1347, 0.5164], ["N", "8f", 0.2505, 0.493, 0.9917], ["H", "8f", 0.0377, 0.2005, 0.4791], ["H", "8f", 0.2044, 0.4464, 0.0349], ["H", "8f", 0.2107, 0.0359, 0.2349], ["H", "8f", 0.2483, 0.3221, 0.3021], ["Br", "8f", 0.0847, 0.3701, 0.125]], "relaxed_in": "r²SCAN+rVV10", "starting_structure": "a measured one from the Crystallography Open Database"}, "ground_state": {"method": "r²SCAN+rVV10", "program": "our DFT code", "energy_above_hull_meV_per_atom": 88, "magnetic_order": "none"}, "notes_on_the_results": {"notes": ["VASP then ran HSE06 on three of the defect's structures and on the perfect cell, with the atoms held. Those are the states that were stable in r²SCAN or might become so, and the hybrid hasn't tested any other charge. The valence-band top is the perfect cell's highest level, moved by r²SCAN's step from its k-point to the true top, and the gap of 4.5 eV is HSE06's by our DFT code.", "As the Fermi level rises through the gap, the defect's charge goes from +1 to 0, then −1. (+1/0) lies 0.22 eV above the valence-band top and 4.25 eV below the conduction-band bottom. (0/−1) lies 4.17 eV above the valence-band top and 0.30 eV below the conduction-band bottom.", "Counting from the valence-band top, the study from r²SCAN+rVV10's energies, in the same gap, has (+1/0) at 0.34 eV.", "At a charge of +1, with one unpaired electron and 69% of the atoms' spin on one C, its nearest C (at first 1.22 Å away) moves about 0.15 Å outwards. At a charge of 0, its nearest C (at first 1.22 Å away) moves about 0.1 Å inwards. At a charge of −1, with one unpaired electron and 48% of the atoms' spin on two C, its nearest C (at first 1.22 Å away) moves about 0.3 Å inwards.", "At a charge of +1, HSE06 leaves a force of 0.8 eV/Å, net of any in the perfect cell, on an atom, so that state might gain up to some tenths of an eV by relaxing.", "It didn't settle on every site, so a lower one may have been missed.", "In the study in r²SCAN, the last hole at a charge of +1 is bound hardly more deeply, if at all, than one that traps itself in the perfect crystal, which gains 0.91 eV with its self-interaction avoided. So it may belong or pass to the host, and that charge may not be stable. The study in r²SCAN doesn't count a charge of −1, since a carrier is too loosely held there. By that study one electron traps itself in the perfect crystal, and gains 0.58 eV. So the last electron may belong or pass to the host, and that charge may not be stable. HSE06 often makes so wide a gap too narrow, by a few tenths of an eV or, in the widest, by over 2 eV, so levels may lie further from one edge or both than is given, and one just inside the true gap may be missed.", "The remaining notes are on the crystal's structure and ground state.", "Its volume ends 5% smaller than in the measured structure from which it began."]}, "run_times": {"this_property": ["Our DFT code, r²SCAN single point, 2 runs (60 atoms): 8 s (16 k-points) and 14 s (72 k-points) on 16 vCPUs (AMD EPYC).", "Our DFT code, r²SCAN single point with band energies, 3 runs (60 atoms): from 11 s (16 k-points, bands at 6 k-points) to 41 s (36 k-points, bands at 4 k-points) on 16 vCPUs, summing to 77 s.", "Our DFT code, HSE06 single point (60 atoms, 15 k-points): 2.3 min on 32 vCPUs (Intel Xeon).", "Our DFT code, r²SCAN DFPT Γ-point phonons, permittivity and Born charges with their ground state (60 atoms, 16 k-points, further k-points of its own for the field's response): 2.5 min on 16 vCPUs (AMD EPYC).", "pydefect, finite-size charge corrections, 21 runs: 2 to 5 s each on 4 vCPUs, summing to 63 s.", "Its runs, timed or not, include those on the perfect crystal, and the semilocal search for the defect's structures."]}}